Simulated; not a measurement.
{"formula": "BaCa2AgF8", "space_group": "P-1", "property": "lattice thermal conductivity", "of": {"temperature_K": 600}, "method": {"name": "the phonons' Boltzmann equation with three-phonon, four-phonon and isotope scattering but none by spins, and wave-like tunnelling between branches, on forces from r²SCAN", "program": "The DFT code, phono3py 4.13 and FourPhonon 1.3, with our own scripts for the force constants", "known_error": "In our tests near 300 K, some in PBEsol, crystals that were too anharmonic for this method or had imaginary modes came out at 0.3 to 4 times the measured value."}, "notes": ["Ba and Ca are ordered here on sites with like surroundings, over which a real sample may mix them at random. The conductivity is the ordered model's. Scattering by disorder is left out, so the disordered alloy's may be several times lower, above all where it mixes unlike masses.", "The forces are those of the ferromagnetic state that was calculated, at 0 K. Heat that the spins carry is left out, and so is their scattering of phonons. That scattering would lower the lattice's part, above all where the spins are disordered. In our test at 300 K, MnF₂, MnO and MnTe, and NiO and Fe₂O₃ with a U, came out at 0.7 to 1.4 times their measured conductivities, but Cr₂O₃ at 3.4 times.", "Wavevectors q are in the reciprocal axes of the conventional cell.", "The remaining notes are on the crystal's structure and ground state.", "r²SCAN can choose the wrong magnetic order, or give one to a crystal that really has none."], "caution": "Some of these results are doubtful; see the notes after them.", "structure": {"cell": {"a": 4.028, "b": 5.762, "c": 7.907, "alpha": 86.18, "beta": 89.67, "gamma": 86.34}, "sites": [["Ag", "1a", 0, 0, 0], ["Ba", "1b", 0, 0, 0.5], ["Ca", "2i", 0.496, 0.4886, 0.7598], ["F", "2i", 0.0223, 0.3209, 0.2523], ["F", "2i", 0.0454, 0.2173, 0.7811], ["F", "2i", 0.4326, 0.7518, 0.9845], ["F", "2i", 0.5096, 0.7209, 0.4843]], "relaxed_in": "r²SCAN", "starting_structure": "a calculated one from the Alexandria database"}, "values": {"conductivity_W_per_m_K": null}, "ground_state": {"method": "r²SCAN", "program": "dft", "energy_above_hull_meV_per_atom": 68, "magnetic_order": "ferromagnetic", "kind_of_order_is_decided_in_this_method": false}, "notes_on_the_results": {"notes": ["The conductivity isn't settled, since in displacements as large as thermal motion's at 600 K the cubic forces are 30.3% of the harmonic ones, and we trust force constants of the lattice at rest only up to 30%. The fitted force constants give no imaginary phonon.", "Its phonons' widths are on average 22.5% of their frequencies, counting none as over 100%, where we trust this perturbation theory only up to 8%. The solution itself came to 0.87 W/(m K), as a mean over directions. That and the figures below may be far off, and count as no values. In our tests, crystals that were too anharmonic mostly came out at 0.4 to 0.9 times their measured conductivities, but CuI at 4 times. The force constants were fitted to the forces in 142 randomly displaced supercells, with Born charges found by perturbation theory with PBEsol+U, on the crystal as relaxed in that, with a U of 5 eV on Ag.", "By direction, the solution came to 0.88 W/(m K) along a, 0.83 along b and 0.88 along c, and its principal values are 0.75, 0.89 and 0.99. The lowest lies 37° from b.", "The heat capacity is 2.64 MJ/(m³ K). In displacements as large as classical thermal motion's, the cubic forces are 30% of the harmonic ones. The strongest bonds set that figure, which says little of a loosely held atom. Over all the modes, most of which carry little heat, the phonons' widths are on average 22.5% of their frequencies. Four-phonon collisions make 29% of the scattering of those that carry the heat.", "Half of the heat is carried by phonons below 48 cm⁻¹, and nine tenths below 276, in a spectrum that reaches 471. Half is carried by free paths of over 1.8 nm, in modes that hold 0.97% of the heat capacity. Half is carried by phonons that are faster than 2.2 km/s, and half by those that live longer than 0.84 ps. These medians follow whichever modes still carry the heat, so more scattering can raise them.", "By frequency, in steps of 50 cm⁻¹ from zero, the shares of the heat are 52, 18, 7, 6, 5, 4, 3 and 3%, with 2% above 400. By branch, counted from the lowest at each wavevector, the first 6 carry 18, 33, 11, 3, 3 and 2%, and the other 30 together 30%.", "These are the 8 modes with the largest shares of the heat on this mesh of 693 wavevectors, each with its number of equivalent wavevectors, its frequency, speed and lifetime, and their joint share: branch 2 at q = (1/11, 0, 0), ×2, 21 cm⁻¹, 2.7 km/s, 8.7 ps, 2.9%; branch 2 at q = (0, 0, 1/7), ×2, 17 cm⁻¹, 2.8 km/s, 9.5 ps, 2.6%; branch 2 at q = (0, 1/9, 1/7), ×2, 22 cm⁻¹, 2.7 km/s, 8.6 ps, 2.1%; branch 1 at q = (0, 0, 1/7), ×2, 14 cm⁻¹, 2.8 km/s, 7.7 ps, 2.0%; branch 2 at q = (0, 1/9, 0), ×2, 15 cm⁻¹, 2.4 km/s, 8.3 ps, 1.9%; branch 2 at q = (1/11, −1/9, 0), ×2, 30 cm⁻¹, 2.9 km/s, 6.1 ps, 1.7%; branch 3 at q = (0, 1/9, 0), ×2, 33 cm⁻¹, 5.0 km/s, 1.6 ps, 1.5%; branch 1 at q = (0, 1/9, 1/7), ×2, 22 cm⁻¹, 2.5 km/s, 6.3 ps, 1.4%. The modes nearest Γ also stand for the longer waves that the mesh misses, so their shares, and those of the lowest frequencies, depend on the mesh. The four-phonon rates are sampled at random, so the lifetime and share of a mode that is scattered mostly that way can be far off.", "It would be 16% higher without four-phonon scattering, the same with one isotope of each element, and the same by relaxation times. Tunnelling between modes gives 66% of it, or 0.57 W/(m K), which is left out of the shares of the heat above. Our own correction for the longest sound waves, which phono3py's mesh samples poorly, gives 4% of the conductivity. In grains of 100 nm, whose walls scatter every phonon, it is 0.86 W/(m K), or 99% as much. That includes 0.57 W/(m K) of tunnelling, which was calculated again with the walls' scattering added to the modes' widths. Of the heat in those grains, tunnelling aside, half is carried below 52 cm⁻¹ and nine tenths below 283, and the lowest three branches carry 60%. With tunnelling, the conductivity within such a grain is 0.86 W/(m K) along a, 0.82 along b and 0.86 along c. Tunnelling isn't calculated again for the mean values without four-phonon scattering and with one isotope of each element, but is held at 0.57 W/(m K).", "By the fitted force constants, the lowest optical mode at Γ is 71 cm⁻¹, with 56% of its kinetic energy on Ag, 26% on Ba and 15% on F; and the lowest mode of the waves that double the cell, at q = (0, 1/2, 0), is 43 cm⁻¹, with 41% of its kinetic energy on Ag, 38% on Ba and 16% on F. A mode can be low because its atoms are heavy, so these shares needn't show which atom is held most loosely.", "At 600 K its phonons are strongly damped. Heat then also shifts their frequencies, which is left out, and can change the value by a third or more.", "A separate calculation of its harmonic spectrum, by frozen waves, found no imaginary mode at its own wavevectors.", "The remaining notes are on the crystal's structure and ground state.", "The magnetic order is undecided, since the lowest states are too close to rank with confidence.", "The gap depends on the order: in r²SCAN and on the same k-points, another state, with opposed spins and no net moment, has a gap that is 0.08 eV wider.", "Without a U, the gap in r²SCAN of a compound with moments on an open d shell can be several times too narrow."]}, "run_times": {"this_property": ["Drawing of randomly displaced supercells: 2 s on 4 vCPUs (AMD EPYC).", "r²SCAN single point, 146 runs (spin-polarised): from 8 s (36 atoms, 12 k-points) to 51 s (60 atoms, 3×3×3 k-mesh) on 16 vCPUs, summing to 45 min.", "PBEsol+U single point, 4 runs (12 atoms, spin-polarised): from 7 s (32 k-points, light settings) to 11 s (48 k-points) on 4 vCPUs (AMD EPYC), summing to 36 s.", "PBEsol+U single point (12 atoms, 216 k-points, spin-polarised): 15 s on 16 vCPUs (AMD EPYC).", "PBEsol+U search for the lowest filling of the orbitals, 2 runs (12 atoms, 18 k-points, spin-polarised, light settings): 6 to 8 s each on 4 vCPUs (AMD EPYC).", "PBEsol+U relaxation (12 atoms, 48 k-points, spin-polarised, 6 steps): 15 s on 16 vCPUs (AMD EPYC).", "PBEsol+U single point with band energies, 2 runs (12 atoms, 216 k-points, spin-polarised): 15 s (bands at 29 k-points) and 23 s (bands at 174 k-points) on 16 vCPUs (AMD EPYC).", "PBEsol+U DFPT permittivity and Born charges with their ground state (12 atoms, 84 k-points, further k-points of its own for the field's response, spin-polarised): 41 s on 16 vCPUs (AMD EPYC).", "phono3py and FourPhonon, phonon Boltzmann transport with three-phonon scattering and randomly sampled four-phonon processes, after a fit of force constants to given forces (12 atoms, 693 three-phonon q-points): 7.5 min on 16 vCPUs (AMD EPYC).", "Together these used 14 vCPU-hours."]}}